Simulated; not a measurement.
{"formula": "Mn3Pd5", "space_group": "Cmmm", "property": "dilute substitutional solute", "of": {"solute": "Mg"}, "method": {"name": "r²SCAN supercell, relaxed in a fixed cell and corrected for its strain", "program": "dft", "known_error": "In pure non-magnetic metals, plain r²SCAN missed 22 measured heats of solution by 0.13 eV on average and up to 0.5, 32 changes of volume by 0.6 Å³ and up to 3.8, with transition metals' the worst, and 18 bindings with a vacancy by 0.07 eV and up to 0.2, and all three heats at saturation were 0.3 to 0.7 eV too high; no compound was checked; no magnet was checked in this functional."}, "notes": ["An element's sites are numbered in the order in which the structure lists them.", "The remaining notes are on the crystal's structure and ground state.", "r²SCAN can give a metal moments that are too large, or that the real one lacks, and can choose the wrong order.", "r²SCAN's large moments on Mn made several metals' volumes over 5% too large in our tests."], "values": {"replaces": "Mn", "site": ["Mn", "4j", 0, 0.2669, 0.5], "heat_of_solution_from_its_element_eV": -1.2, "chemical_potential_of_the_replaced_atom_for_that_heat_from_its_element_eV": -0.88, "heat_of_solution_at_saturation_eV": 0.07, "change_of_volume_Å3_per_solute_atom": 1.5}, "structure": {"cell": {"a": 7.447, "b": 7.966, "c": 4.001}, "sites": [["Mn", "2a", 0, 0, 0], ["Mn", "4j", 0, 0.2669, 0.5], ["Pd", "2b", 0.5, 0, 0], ["Pd", "4e", 0.25, 0.25, 0], ["Pd", "4h", 0.2323, 0, 0.5]], "relaxed_in": "r²SCAN", "starting_structure": "a calculated one from the Materials Project"}, "ground_state": {"method": "r²SCAN", "program": "dft", "energy_above_hull_meV_per_atom": 2, "magnetic_order": "ferrimagnetic"}, "notes_on_the_results": {"notes": ["One atom of Mg took the place of one of Mn or Pd in a ferrimagnetic supercell of 64 atoms that repeats every 10.9 Å, and the atoms were relaxed in the fixed cell. Each of five unlike sites was calculated.", "Its heat of solution on Mn2 is −1.20 eV, counted from hcp Mg (space group P6_3/mmc), so dissolving it gives off heat. That is for the growth of the host that favours the solute most, with a chemical potential, counted from the element at 0 K, of −0.88 eV for Mn, in equilibrium with solid MnPd₂ from the Materials Project and solid Mn₇Pd₉ from the Materials Project. The heat would be −1.18 eV on Mn1, −1.07 eV on Pd1, −0.40 eV on Pd2 and −0.34 eV on Pd3, in the growth that favours each. At saturation the heat on Mn2 is 0.07 eV, with chemical potentials, counted from the elements at 0 K, of −1.28 eV for Mg and −0.88 eV for Mn, in equilibrium with solid MnPd₂ from the Materials Project and solid MgPd₂ from the Materials Project. The higher the heat at saturation, the less dissolves.", "With the Mg on Mn2, relaxing moves the nearest atoms: 10 Pd by 0.01 Å outwards on average; 2 Mn by 0.04 Å outwards. The Mg ends 0.05 Å off the site, and as nearest neighbours has 10 Pd at 2.72 to 2.77 Å and 2 Mn at 2.99 Å. By the cell's stress and the host's bulk modulus, each atom of Mg would swell the crystal by 1.5 Å³, or 10% of a mean atom's volume. The Mg has next to no moment. It changes the crystal's net moment by −4.74 μB.", "On Mn1 the Mg would change the volume by +1.5 Å³, and has 8 Pd at 2.65 to 2.73 Å and 4 Mn at 2.95 Å. On Pd1 it would change the volume by +0.6 Å³, and has 8 Pd at 2.68 to 2.78 Å and 4 Mn at 2.86 Å. On Pd2 it would change the volume by +2.1 Å³, and has 6 Pd at 2.68 to 2.77 Å and 6 Mn at 2.82 Å. On Pd3 it would change the volume by +2.2 Å³, and has 6 Pd at 2.69 to 2.76 Å and 6 Mn at 2.76 to 2.89 Å.", "No site between the atoms was calculated. Each cell was relaxed again after the Mg had been pushed 0.3 Å off its place, so that no symmetry could hold it. That gained no more than 0.02 eV. A lower form may still have been missed. Zero-point motion and the entropy of vibrations are left out."]}, "run_times": {"this_property": ["Choice of a supercell: 3 s on 16 vCPUs (AMD EPYC).", "r²SCAN single point (8 atoms, 1,152 k-points, spin-polarised): 25 s on 16 vCPUs (AMD EPYC).", "r²SCAN single point, 7 runs (spin-polarised): from 17 s (8 atoms, 1,152 k-points) to 5.4 min (64 atoms, 144 k-points) on 16 vCPUs (AMD EPYC), summing to 20 min.", "r²SCAN relaxation in a fixed cell, 15 runs (64 atoms, 16 k-points, spin-polarised): from 44 s (4 steps) to 4.2 min (5 steps) on 16 vCPUs (AMD EPYC), summing to 26 min.", "Together these used 12 vCPU-hours.", "Its runs, timed or not, include those on the perfect crystal, but not any shared ones behind its elements' energies and its competing phases."]}}